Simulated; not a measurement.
{"formula": "AlSb", "space_group": "P6_3mc", "property": "surface energy and band edges", "of": {"face": "(2 1 -3 0)", "termination": "AlSb, with AlSb at 0.47 Å beneath it as cut"}, "method": {"name": "r²SCAN+rVV10 on a slab, with HSE06 for the band edges that are marked so", "program": "dft", "known_error": "In our tests on ten faces, ionisation energies were on average 0.4 eV off in HSE06 and 0.8 in r²SCAN, and up to 1.1 and 1.7 too low (MgO), and seven faces' affinities 0.3 and 0.4 eV off on average, and up to 0.9 and 1.2; the surface energy is untested."}, "notes": ["The band edges are the crystal's own, and leave out the face's states in the gap.", "The cut breaks 7.3 Al–Sb (2.66 Å) bonds per nm², for the two new faces together.", "The slab is bare and stoichiometric. A learned potential (PET-OMat) chose its cut and starting positions, from which r²SCAN+rVV10 relaxed it, with its middle held. A reconstruction may have been missed.", "The remaining notes are on the crystal's structure and ground state.", "The gap in r²SCAN+rVV10 is typically 20 to 30% too narrow, by our tests.", "With spin–orbit coupling a gap in r²SCAN+rVV10 is usually too narrow, so it needn't be nearer the real one than the gap without."], "structure": {"cell": {"a": 4.339, "c": 7.156}, "sites": [["Al", "2b", "1/3", "2/3", 0], ["Sb", "2b", "1/3", "2/3", 0.3736]], "relaxed_in": "r²SCAN+rVV10", "starting_structure": "a calculated one from the Materials Project", "slab": {"atoms": 48, "thickness_A": 17.0, "surface_cell": {"a": 7.16, "b": 11.48, "gamma": 90.0}}}, "values": {"surface_energy_J_per_m2": 0.7, "ionisation_energy_eV": 4.93, "electron_affinity_eV": 3.55, "ionisation_energy_hse06_eV": 5.07, "electron_affinity_hse06_eV": 3.42, "gap_at_face_eV": 1.19, "empty_surface_states_below_conduction_bottom_eV": 0.2, "tensile_surface_stress_averaged_over_directions_N_per_m": 0.5, "outer_atoms_move_out_from_slab_middle_A": {"Al": -0.64, "Sb": 0.22}}, "measured": ["Measured on AlSb (zincblende, F-43m): electron affinity 3.65 eV.", "Measured on AlSb (cubic, F-43m): electron affinity 3.6 eV.", "Measured on AlSb (F-43m): electron affinity 3.64 eV.", "Measured on AlSb (phase not stated): ionisation energy 5.22 eV (photothreshold)."], "ground_state": {"method": "r²SCAN+rVV10", "program": "dft", "energy_above_hull_meV_per_atom": 7, "magnetic_order": "none"}, "notes_on_the_results": {"notes": ["The values leave out spin–orbit coupling, which takes the crystal's gap from 1.39 to 1.17 eV, and can move both band edges.", "The remaining notes are on the crystal's structure and ground state.", "The crystal lies 7 meV per atom above another structure of this formula, a measured one (COD 9008832) in space group F-43m."]}, "run_times": {"this_property": ["The learned potential PET-OMat, first guess at the structure, which DFT may not use (4 atoms): 11 s on 4 vCPUs (Intel Xeon).", "The learned potential PET-OMat, screening and relaxations of candidate slabs, 3 runs (at most 128 atoms): from 30 s (1 face) to 2.6 min (12 faces) on 16 vCPUs, summing to 4.0 min.", "r²SCAN+rVV10 relaxation in a fixed cell, 6 runs (cell with vacuum): from 11 s (16 atoms, 12 k-points, 4 steps) to 28 s (48 atoms, 6 k-points, 4 steps) on 16 vCPUs (AMD EPYC), summing to 2.0 min.", "r²SCAN+rVV10 single point, 9 runs: from 5 s (4 atoms, 105 k-points) to 40 s (32 atoms, 4 k-points, cell with vacuum) on 4 vCPUs (AMD EPYC), summing to 2.6 min.", "r²SCAN+rVV10 single point, 3 runs (cell with vacuum): from 16 s (40 atoms, 9 k-points) to 20 s (48 atoms, 6 k-points) on 16 vCPUs (AMD EPYC), summing to 55 s.", "r²SCAN+rVV10 single point with band energies, 3 runs (cell with vacuum): from 26 s (24 atoms, 15 k-points, bands at 26 k-points) to 51 s (48 atoms, 6 k-points, bands at 14 k-points) on 16 vCPUs (AMD EPYC), summing to 1.9 min.", "r²SCAN+rVV10 single point with band energies, 2 runs (4 atoms, bands at 1 k-point): 5 s (75 k-points) and 6 s (144 k-points) on 4 vCPUs (AMD EPYC).", "HSE06 single point with band energies (4 atoms, 144 k-points, bands at 1 k-point): 10 s on 16 vCPUs (AMD EPYC).", "HSE06 single point, 3 runs (cell with vacuum): from 14 s (16 atoms, 6 k-points) to 52 s (32 atoms, 4 k-points) on 16 vCPUs (AMD EPYC), summing to 98 s.", "Together these used 3.0 vCPU-hours.", "These runs were for 3 cuts of its faces together."]}}